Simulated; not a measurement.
{"formula": "Pb3O(BO3)F", "space_group": "Pbcm", "property": "lattice thermal conductivity", "of": {"temperature_K": 600}, "method": {"name": "the phonons' Boltzmann equation by relaxation times, with three-phonon and isotope scattering, and wave-like tunnelling between branches, on forces from r²SCAN+rVV10", "program": "The DFT code and phono3py 4.13, with our own scripts for the force constants", "known_error": "In our tests near 300 K, some in PBEsol, crystals that were too anharmonic for this method or had imaginary modes came out at 0.3 to 4 times the measured value."}, "notes": ["The crystal is taken as perfectly ordered, and any mixing of its elements on one kind of site, as in a solid solution, would usually lower the conductivity, and greatly if their masses differ widely.", "An element's sites are numbered in the order in which the structure lists them.", "Wavevectors q are in the reciprocal axes of the conventional cell.", "The vibrations are calculated without spin–orbit coupling, which can shift them with such heavy atoms.", "The remaining notes are on the crystal's structure and ground state.", "The gap in r²SCAN+rVV10 is typically 20 to 30% too narrow, by our tests.", "With spin–orbit coupling a gap in r²SCAN+rVV10 is usually too narrow, so it needn't be nearer the real one than the gap without."], "caution": "Some of these results are doubtful; see the notes after them.", "structure": {"cell": {"a": 7.541, "b": 6.449, "c": 11.978}, "sites": [["Pb", "4d", 0.1105, 0.0579, 0.25], ["Pb", "8e", 0.3349, 0.5326, 0.1052], ["B", "4c", 0.0237, 0.25, 0], ["O", "4c", 0.2066, 0.25, 0], ["O", "4d", 0.1907, 0.418, 0.25], ["O", "8e", 0.0671, 0.7047, 0.097], ["F", "4d", 0.4324, 0.7978, 0.25]], "relaxed_in": "r²SCAN+rVV10", "starting_structure": "a calculated one from the Materials Project"}, "values": {"conductivity_W_per_m_K": null}, "ground_state": {"method": "r²SCAN+rVV10", "program": "dft", "energy_above_hull_meV_per_atom": 4, "magnetic_order": "none"}, "notes_on_the_results": {"notes": ["The conductivity isn't settled, since the fitted force constants give imaginary phonons, among them one of 14i cm⁻¹ at q = (1/2, 0, 0) (in the Brillouin zone of Pbcm), with 87% of its kinetic energy on Pb (83% on Pb2) and 11% on O, so the crystal may be unstable at 0 K in this method, though the error from the fit or the k-points can be as large in a soft mode.", "With the imaginary modes simply left out, phono3py gives 0.66 W/(m K) at 600 K, as a mean over directions, with principal values from 0.58 to 0.77. That is by relaxation times and tunnelling, and without four-phonon scattering. It may be far off, and counts as no value. In our test in DFT, five real crystals with modes of up to 110i cm⁻¹ came out at 0.3 to 1.9 times their measured conductivities.", "In its harmonic spectrum, by frozen waves, a mode at Γ or on the zone's boundary is too soft, beside the calculation's noise, to be sure of its frequency or that it's real.", "The remaining notes are on the crystal's structure and ground state.", "The ground state's band edges weren't searched for again with spin–orbit coupling, so its gap with that may be too wide."]}, "run_times": {"this_property": ["Drawing of randomly displaced supercells: 3 s on 4 vCPUs (AMD EPYC).", "r²SCAN+rVV10 single point, 44 runs: from 13 s (108 atoms, 2 k-points) to 2.1 min (180 atoms, 6 k-points) on 16 vCPUs (Intel Xeon), summing to 30 min.", "r²SCAN DFPT permittivity and Born charges with their ground state (36 atoms, 36 k-points, further k-points of its own for the field's response): 66 s on 16 vCPUs (Intel Xeon).", "phono3py, harmonic phonons, after a fit of force constants to given forces (36 atoms, 147 q-points): 2.7 min on 16 vCPUs (AMD EPYC).", "phono3py, phonon Boltzmann transport by relaxation times with three-phonon scattering, after a fit of force constants to given forces (36 atoms, 147 q-points): 5.5 min on 16 vCPUs (AMD EPYC).", "Together these used 10 vCPU-hours."]}}